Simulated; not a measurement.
{"formula": "La3Ni4Zn7", "space_group": "C2/m", "property": "electric field gradients and quadrupole couplings", "method": {"name": "r²SCAN", "program": "our DFT code", "known_error": "In our tests on 74 crystals, 83 quadrupole couplings of various elements lay typically 10% from the measured ones, and within 25% four times in five, though small ones can be far off."}, "notes": ["The gradients are for atoms at rest. Vzz is the tensor's principal value of largest size. A coupling is the size of eQVzz/h, for the isotope's tabulated quadrupole moment Q (Stone, IAEA, INDC(NDS)-0833, 2021). A site's number counts its element's sites in the structure's order."], "caution": "Some of these results are doubtful; see the notes after them.", "values": {"sites": {"La1": {"Vzz_1e21_V_per_m2": 5.83, "asymmetry": 0.75, "Vzz_axis": "at 22° to its shortest bond (to Ni)", "isotope": "139La", "quadrupole_coupling_size_MHz": 29.0, "highest_NQR_line_MHz": 5.85}, "La2": {"Vzz_1e21_V_per_m2": 7.12, "asymmetry": 0.84, "Vzz_axis": "at 62° to its shortest bond (to Ni)", "isotope": "139La", "quadrupole_coupling_size_MHz": 35.5, "highest_NQR_line_MHz": 7.04}, "Ni1": {"Vzz_1e21_V_per_m2": 6.12, "asymmetry": 0.54, "isotope": "61Ni", "quadrupole_coupling_size_MHz": 24.0, "highest_NQR_line_MHz": 12.6}, "Ni2": {"Vzz_1e21_V_per_m2": -2.98, "asymmetry": 0.18, "isotope": "61Ni", "quadrupole_coupling_size_MHz": 11.7, "highest_NQR_line_MHz": 5.87}, "Zn1": {"Vzz_1e21_V_per_m2": -4.78, "asymmetry": 0.22, "isotope": "67Zn", "quadrupole_coupling_size_MHz": 14.1, "highest_NQR_line_MHz": 4.19}, "Zn2": {"Vzz_1e21_V_per_m2": -2.75, "asymmetry": 0.17, "isotope": "67Zn", "quadrupole_coupling_size_MHz": 8.1, "highest_NQR_line_MHz": 2.42}, "Zn3": {"Vzz_1e21_V_per_m2": 3.21, "asymmetry": 0.65, "isotope": "67Zn", "quadrupole_coupling_size_MHz": 9.46, "highest_NQR_line_MHz": 2.65}, "Zn4": {"Vzz_1e21_V_per_m2": 5.84, "asymmetry": 0.18, "isotope": "67Zn", "quadrupole_coupling_size_MHz": 17.2, "highest_NQR_line_MHz": 5.14}}}, "structure": {"cell": {"a": 14.986, "b": 4.284, "c": 9.113, "beta": 123.12}, "sites": [["La", "2a", 0, 0, 0], ["La", "4i", 0.3021, 0, 0.2982], ["Ni", "4i", 0.1067, 0, 0.8243], ["Ni", "4i", 0.3253, 0, 0.694], ["Zn", "2c", 0, 0, 0.5], ["Zn", "4i", 0.1355, 0, 0.408], ["Zn", "4i", 0.3233, 0, 0.9825], ["Zn", "4i", 0.4946, 0, 0.7133]], "relaxed_in": "r²SCAN", "starting_structure": "a calculated one from the Alexandria database"}, "ground_state": {"method": "r²SCAN", "program": "our DFT code", "energy_above_hull_meV_per_atom": 66, "magnetic_order": "none"}, "notes_on_the_results": {"notes": ["The gradient at Ni1 and Ni2 is less sure than the known error says. In our repeats of gradients over 0.3 × 10²¹ V/m² that passed our other checks, our DFT code's and VASP's sizes differed by over a quarter at 17 of 48 sites of Ni and 12 of 44 of Ir, against 4% of all others.", "At Ni1, Ni2, Zn1, Zn2, Zn3 and Zn4, a coarser mesh of k-points may change the gradient by up to a quarter, or by 0.04 × 10²¹ V/m² where it is small.", "Where the asymmetry is near 1, Vzz's sign and axis say little."]}, "run_times": {"this_property": ["Our DFT code, r²SCAN single point with electric field gradients, 2 runs (14 atoms): 30 s (400 k-points) and 2.2 min (800 k-points) on 16 vCPUs (Intel Xeon)."]}}